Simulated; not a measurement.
{"formula": "Cd3ZnS4", "space_group": "P-43m", "property": "point defect", "of": {"defect": "Cd vacancy"}, "method": {"name": "HSE06 supercell at one k-point, with the atoms held where r²SCAN left them after a search in PBEsol, and corrected for its size", "program": "VASP 6.6.1, with our DFT code for the band gap and the permittivities, and pydefect 0.10.1 for the correction", "known_error": "This sort of defect wasn't checked systematically, but donors' levels deeper than 0.1 eV were 0.3 eV from measured ones on average, and anion vacancies' 0.5 eV; it binds localised holes less deeply than our study in r²SCAN, by up to 2 eV in the widest gaps."}, "notes": ["Only the nearest neighbours are listed, so longer bonds may be left out.", "The remaining notes are on the crystal's structure and ground state.", "The gap in r²SCAN is typically 20 to 30% too narrow, by our tests."], "caution": "Some of these results are doubtful; see the notes after them.", "values": {"host_band_gap_eV": 2.33, "stable_charges": [4, 2, 0, -2], "further_charges_may_be_stable": true, "transition_levels": [{"charges": "+4/+2", "above_valence_band_eV": 0.09, "below_conduction_band_eV": 2.24}, {"charges": "+2/0", "above_valence_band_eV": 0.79, "below_conduction_band_eV": 1.55}, {"charges": "0/-2", "above_valence_band_eV": 1.2, "below_conduction_band_eV": 1.13}]}, "structure": {"cell": {"a": 5.753}, "sites": [["Cd", "3c", 0, 0.5, 0.5], ["Zn", "1a", 0, 0, 0], ["S", "4e", 0.2365, 0.2365, 0.2365]], "relaxed_in": "r²SCAN", "starting_structure": "a calculated one from the Materials Project"}, "ground_state": {"method": "r²SCAN", "program": "our DFT code", "energy_above_hull_meV_per_atom": 13, "magnetic_order": "none"}, "notes_on_the_results": {"notes": ["Charges from +4 to −2 were calculated, in a supercell of 48 atoms whose images lie 10.0 Å apart. There, at one mean-value k-point, away from Γ, VASP relaxed 40 defect structures with PBEsol, and then, with r²SCAN, the best at each charge that the defect held. A relaxation stops, often at its first step in the second functional, once it is predicted to gain under 4 meV more in the first or 8 meV in the second, and that gain is counted. One that runs out of steps may have up to 50 meV left. The size correction (after Kumagai and Oba) uses a static permittivity of 9.1.", "VASP then ran HSE06 on seven of the defect's structures and on the perfect cell, with the atoms held. Those are the states that were stable in r²SCAN or might become so, and the hybrid hasn't tested any other charge. The valence-band top is the perfect cell's highest level, moved by r²SCAN's step from its k-point to the true top, and the gap of 2.3 eV is HSE06's by our DFT code.", "As the Fermi level rises through the gap, the defect's charge goes from +4 to +2, then 0, then −2. (+4/+2) lies 0.09 eV above the valence-band top and 2.24 eV below the conduction-band bottom. It takes more than one electron at once (negative U), and there the charge +3 lies 0.19 eV higher. (+2/0) lies 0.79 eV above the valence-band top and 1.55 eV below the conduction-band bottom. It takes more than one electron at once, and there the charge +1 lies at most 0.79 eV higher (which is what a free hole adds to the charge of 0), so the size of any negative U isn't known. (0/−2) lies 1.20 eV above the valence-band top and 1.13 eV below the conduction-band bottom. It takes more than one electron at once (negative U), and there the charge −1 lies 0.27 eV higher.", "Counting from the valence-band top, the study from r²SCAN's energies, in the same gap, has (+2/0) at 0.68 eV; (0/−1) unsettled at 0.91 eV; (−1/−2) at 1.23 eV. That study's energy at a charge of −1 isn't plain r²SCAN's, whose self-interaction tends to spread a carrier. The trapped hole's energy is taken from its orbital, as calculated in the same structure without that carrier.", "At a charge of −2, its 4 nearest S (at first 2.54 Å away) move about 0.15 Å inwards. At a charge of 0, one S atom nearby moves 1.2 Å towards the site, and then has 1 S at 2.10 Å, while one other S atom moves 1.1 Å towards the site. At a charge of +2, one S atom nearby moves 2.6 Å, into the empty site, and then has 2 S at 2.08 to 2.12 Å. At a charge of +4, one S atom nearby moves 2.2 Å, into the empty site, and then has 2 S at 1.98 to 2.12 Å, while one other S atom moves 2.1 Å towards the site, and 4 atoms have between them formed 3 S–S bonds of 1.98 to 2.12 Å.", "With self-interaction taken out, the study in r²SCAN traps a hole 1.23 eV from the valence-band top, at a charge of −1. Methods can differ by half an eV or more on such a carrier, even on one structure.", "At a charge of 0 or above, the vacancy's holes can bond the anions around it in many ways. So further starting structures brought those anions together, or moved one towards the empty site. The most promising new structures, if any, were also relaxed in r²SCAN, and count where it finds them clearly lower. A still lower one isn't ruled out. That near the valence-band top, and at so high a charge, (+4/+2) may not lie in the gap at all, given the error of the correction for the cell's size."]}, "run_times": {"this_property": ["Our DFT code, r²SCAN single point (8 atoms, 54 k-points): 11 s on 4 vCPUs (Intel Xeon).", "Our DFT code, HSE06 single point (8 atoms, 54 k-points): 15 s on 16 vCPUs (AMD EPYC).", "Our DFT code, r²SCAN single point with band energies (8 atoms, 5×5×5 k-mesh, bands at 4 k-points): 6 s on 4 vCPUs (AMD EPYC).", "Our DFT code, r²SCAN DFPT Γ-point phonons, permittivity and Born charges with their ground state (8 atoms, 5×5×5 k-mesh, further k-points of its own for the field's response): 21 s on 16 vCPUs (AMD EPYC).", "pydefect, finite-size charge corrections, 56 runs: 2 to 4 s each on 4 vCPUs, summing to 2.1 min.", "Its runs, timed or not, include those on the perfect crystal, and the semilocal search for the defect's structures."]}}